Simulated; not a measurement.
{"formula": "Zr5AlSb2", "space_group": "I4/mcm", "property": "Mössbauer parameters", "of": {"nucleus": "121Sb"}, "method": {"name": "r²SCAN", "program": "dft", "known_error": "In our tests its isomer shifts missed 16 measured ones by 0.5 mm/s on average, and its quadrupole couplings missed 83 measured ones of various elements, three of them Sb's, by 10% in the median."}, "notes": ["The parameters are for atoms at rest. Velocities are for the γ ray of 37.13 keV. The coupling is eQVzz, for the ground level's tabulated quadrupole moment Q of −543 mb (Stone, IAEA, INDC(NDS)-0833, 2021).", "The isomer shift is against InSb, from the density at the nucleus by a straight line that is fitted to the measured shifts of 16 sites. In our tests that line put InSb itself at +0.47 mm/s, and not at zero. How well it ranks similar crystals hasn't been tested.", "Spin–orbit coupling is left out, which can move the gradients at and beside Sb. In our tests it moved some heavy elements' by next to nothing, and Bi's in Bi₂Se₃ by over half.", "Where the asymmetry is near 1, the signs and Vzz's axis say little."], "values": {"sites": {"Sb": {"isomer_shift_mm_per_s": 2.2, "quadrupole_coupling_mm_per_s": -5.24, "Vzz_1e21_V_per_m2": 12.0, "asymmetry": 0.93, "Vzz_axis": "along c"}}}, "structure": {"cell": {"a": 11.155, "c": 5.549}, "sites": [["Zr", "4b", 0, 0.5, 0.25], ["Zr", "16k", 0.0767, 0.2144, 0], ["Al", "4a", 0, 0, 0.25], ["Sb", "8h", 0.1631, 0.6631, 0]], "relaxed_in": "r²SCAN", "starting_structure": "a guess, made by putting other elements into a known structure and scaling its cell"}, "ground_state": {"method": "r²SCAN", "program": "dft", "energy_above_hull_meV_per_atom": 0, "magnetic_order": "none"}, "notes_on_the_results": {"notes": ["By Löwdin's projections, Sb's valence shell holds 1.47 s and 3.73 p electrons, of which the p orbital along the axis of Vzz holds 1.21 electrons, and the two across it 1.26 each on average. These counts move charge from anions to cations, so they compare only between sites with like neighbours, and to about 0.03 electron. In our tests an imbalance of under 0.2 electron followed the gradient poorly. In a few test crystals an s electron was worth about −19 mm/s of shift, and a p electron +1."]}, "run_times": {"this_property": ["r²SCAN single point with electric field gradients, 2 runs (16 atoms): 7 s (320 k-points) and 17 s (648 k-points) on 16 vCPUs (AMD EPYC).", "r²SCAN single point (16 atoms, 320 k-points): 15 s on 16 vCPUs (AMD EPYC).", "Together these used 10 vCPU-minutes."]}}